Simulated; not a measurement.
{"formula": "InGa2N3", "space_group": "Cmc2_1", "property": "point defect", "of": {"defect": "In on Ga's site"}, "method": {"name": "r²SCAN supercell at one k-point, searched from several starting structures in PBEsol, corrected for its size, and set against HSE06's band edges", "program": "VASP 6.6.1, with our DFT code for the band edges and the permittivity, and pydefect 0.10.1 for the correction", "known_error": "This sort of defect wasn't checked systematically, but donors' levels deeper than 0.1 eV were 0.4 eV from measured ones on average, and anion vacancies' 0.6 eV; formation energies were 0.5 eV off for Schottky and Frenkel pairs, nearly all in halides, and a like calculation of neutral oxygen vacancies was 0.8 eV off."}, "notes": ["Charges from +2 to −2 were calculated, in a supercell of 72 atoms whose images lie 9.9 Å apart. There, at one mean-value k-point, away from Γ, VASP relaxed 17 defect structures with PBEsol, and then, with r²SCAN, the best at each charge that the defect held. A relaxation stops, often at its first step in the second functional, once it is predicted to gain under 4 meV more in the first or 8 meV in the second, and that gain is counted. One that runs out of steps may have up to 50 meV left. The size correction (after Kumagai and Oba) uses a static permittivity of 10.6 to 12.0 by axis.", "An electron that might trap itself beside it wasn't sought. Only the nearest neighbours are listed, so longer bonds may be left out.", "The remaining notes are on the crystal's structure and ground state.", "The gap in r²SCAN is typically 20 to 30% too narrow, by our tests."], "caution": "Some of these results are doubtful; see the notes after them.", "structure": {"cell": {"a": 9.919, "b": 5.72, "c": 5.335}, "sites": [["In", "4a", 0, 0.1751, 0], ["Ga", "8b", 0.1705, 0.3366, 0.4968], ["N", "4a", 0, 0.1926, 0.5935], ["N", "8b", 0.1804, 0.3467, 0.1304]], "relaxed_in": "r²SCAN", "starting_structure": "a calculated one from the Materials Project"}, "values": {"host_band_gap_eV": 2.16, "stable_charges": [0], "transition_levels": [], "formation_energy_with_fermi_level_at_valence_band_top_eV": {"0": 0.39}, "formation_energy_with_fermi_level_in_mid_gap_eV": 0.39, "growth_for_these_energies": {"chemical_potentials_from_elements_at_0_K_eV": {"In": 0.0, "Ga": -1.11}, "in_equilibrium_with": ["the phases into which the crystal would decompose, in its place", "elemental In", "solid GaN from the Materials Project", "solid InN from the Materials Project"]}}, "ground_state": {"method": "r²SCAN", "program": "our DFT code", "energy_above_hull_meV_per_atom": 12, "magnetic_order": "none"}, "notes_on_the_results": {"notes": ["Aligned by the mean electrostatic potential, HSE06's valence-band top lies 0.53 eV below r²SCAN's, and its conduction-band bottom 0.23 eV above r²SCAN's, whose gap is 1.40 eV with the supercell's settings. Unless it is said below, a deep level stays put while those edges move, so its depth changes by that edge's shift.", "The defect is neutral at every Fermi level, with no level in the gap.", "At a charge of 0, it has 4 N at 2.12 Å, where Ga had 4 N at 1.95 Å.", "By these energies the crystal can't form from N₂ at 1000 K and 1 bar (−1.03 eV for N), so, of the growths that its competing phases allow, the one that needs the least of that gas is taken, whether or not it is the best. These energies put the crystal 12 meV per atom above its competing phases of other formulas, which is within the functional's error, so it is taken as level with them, which narrows the chemical potentials' range or fixes them.", "With the Fermi level at the valence-band top, the formation energy is 2.79 eV at a charge of +2 and 4.24 eV at +1. By these runs those charges are never stable, and in a larger cell the defect may not keep them."]}, "run_times": {"this_property": ["Our DFT code, r²SCAN single point (12 atoms, 72 k-points): 5 s on 4 vCPUs (Intel Xeon 6975P-C).", "Our DFT code, HSE06 single point (12 atoms, 90 k-points): 46 s on 16 vCPUs (AMD EPYC).", "Our DFT code, r²SCAN single point with band energies (12 atoms, 150 k-points, bands at 4 k-points): 10 s on 4 vCPUs (AMD EPYC 9R45).", "Our DFT code, r²SCAN DFPT Γ-point phonons, permittivity and Born charges with their ground state (12 atoms, 144 k-points, 576-point k-mesh for the density and further k-points of its own for the field's response): 6.2 min on 4 vCPUs (AMD EPYC).", "pydefect, finite-size charge corrections, 16 runs: 2 to 4 s each on 4 vCPUs (AMD EPYC), summing to 46 s.", "Its runs, timed or not, include those on the perfect crystal, and any on an element, but not those behind its hull of competing phases."]}}